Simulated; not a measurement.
{"formula": "Ba3Sn2P4", "space_group": "P2_1/c", "property": "pair of antisites", "of": {"defect": "Ba and Sn on each other's sites", "charge": 0}, "method": {"name": "r²SCAN+rVV10 supercell, relaxed in a fixed cell", "program": "dft", "known_error": "It wasn't checked against measurement; in our tests larger cells changed it by up to 0.52 eV, and may change it by more where the two atoms aren't neighbours or leave their sites."}, "notes": ["Two nearby atoms of unlike elements, from among Ba and Sn, were exchanged in a supercell of 108 atoms that repeats every 13.0 Å, and all atoms were relaxed in the fixed cell.", "Only the neutral defect was calculated, though in a crystal with a gap a charged one may cost less.", "An element's sites are numbered in the order in which the structure lists them.", "The values leave out spin–orbit coupling."], "caution": "The crystal's structure or ground state is in some doubt; see the notes after the results.", "structure": {"cell": {"a": 7.915, "b": 19.515, "c": 7.745, "beta": 112.54}, "sites": [["Ba", "4e", 0.2082, 0.1823, 0.0068], ["Ba", "4e", 0.2604, 0.0664, 0.5129], ["Ba", "4e", 0.2633, 0.5597, 0.5092], ["Sn", "4e", 0.2098, 0.6217, 0.0214], ["Sn", "4e", 0.3158, 0.7421, 0.8919], ["P", "4e", 0.0014, 0.553, 0.7528], ["P", "4e", 0.0425, 0.682, 0.2125], ["P", "4e", 0.4933, 0.5647, 0.243], ["P", "4e", 0.4905, 0.2028, 0.7919]], "relaxed_in": "r²SCAN+rVV10", "starting_structure": "a calculated one from the Materials Project"}, "values": {"energy_to_exchange_two_nearby_atoms_eV": 2.54}, "ground_state": {"method": "r²SCAN+rVV10", "program": "dft", "energy_above_hull_meV_per_atom": 0, "magnetic_order": "none"}, "notes_on_the_results": {"notes": ["The cheapest pair is Ba2–Sn2 (4.65 Å), whose exchange takes 2.54 eV.", "The mean distance to the atoms that were nearest to each site goes from 3.29 to 3.21 Å with Sn on Ba2's site (6 P, which end at 2.73 to 3.74 Å) and from 2.63 to 3.18 Å with Ba on Sn2's site (1 Sn and 3 P, which end at 3.08 to 3.36 Å). Those atoms are each site's nearest before the swap, and needn't be so afterwards. The distances that shorten by 0.4 Å or more, to under 3.6 Å, are 2 Ba–Sn from 3.81 to 3.34 Å, 1 Ba–P from 4.35 to 3.51 Å, 1 P–Sn from 4.44 to 2.71 Å, 1 P–Sn from 3.25 to 2.73 Å, 1 Ba–P from 4.04 to 3.57 Å and 2 P–Sn from 3.25 to 2.83 Å. In all, 1 Sn and 1 Ba move by 0.8 to 1.4 Å.", "The crystal's gap in r²SCAN+rVV10 is 1.08 eV, and the swap leaves no level deep in it, and no free electrons or holes. Its filled levels lie up to about 0.1 eV above the valence band.", "A learned potential (PET-OMat) gave DFT its first guesses, and found no other low minimum by pushing the atoms around this pair, leaving aside any in which it goes back. Also relaxed: Ba3–Sn2 (4.55 Å), 0.12 eV higher; Ba3–Sn2 (4.03 Å), 0.20 eV higher; Ba2–Sn1 (3.70 Å), 0.22 eV higher; Ba1–Sn2 (3.84 Å), 0.26 eV higher; Ba1–Sn2 (4.28 Å), 0.34 eV higher; Ba1–Sn1 (4.33 Å), 0.60 eV higher; Ba1–Sn1 (4.80 Å), 0.71 eV higher; Ba2–Sn1 (3.79 Å), 0.73 eV higher; Ba3–Sn1 (3.83 Å), 0.80 eV higher; Ba3–Sn1 (4.32 Å), 0.85 eV higher.", "The remaining notes are on the crystal's structure and ground state.", "At its size, the gap in r²SCAN+rVV10 is typically 20 to 40% too narrow, by our tests, and can be under half the real one."]}, "run_times": {"this_property": ["The learned potential PET-OMat, relaxations of a supercell with an antisite pair (108 atoms, 11 defect positions): 2.2 min on 16 vCPUs (AMD EPYC).", "r²SCAN+rVV10 relaxation in a fixed cell, 13 runs (108 atoms, 3 k-points): from 72 s (5 steps) to 2.6 min (6 steps) on 16 vCPUs (Intel Xeon), summing to 23 min.", "r²SCAN+rVV10 single point, 27 runs: from 21 s (36 atoms, 18 k-points) to 2.4 min (108 atoms, 3 k-points, spin-polarised) on 16 vCPUs, summing to 43 min.", "Together these used 18 vCPU-hours.", "Its runs, timed or not, include those on the perfect crystal."]}}